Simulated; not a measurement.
{"formula": "CaYNb2O7", "space_group": "Imma", "property": "relaxed structure and formation energy", "method": {"name": "r²SCAN", "program": "dft", "known_error": "On oxides and halides in our tests, it missed measured formation enthalpies by 0.07 eV per atom and volumes by 1% on average. Its competing phases and elements may have used any of our builds. Put on one zero, their energies agreed within 0.13 meV per atom in nine of ten, but about one magnetic run in fifty ended in another state."}, "notes": ["A learned potential took the relaxation's first steps, and DFT finished it. No distortion of lower symmetry was looked for, except any that an order of spins or orbitals brings, so the crystal may be unstable against one.", "The hull is built from a list of measured and predicted phases of these elements, in the same method. Most of those were relaxed by a learned potential and then loosely by DFT, which in a few left the potential's cell as it was.", "In our tests the cohesive energies of 22 transition metals missed by 0.4 eV per atom on average, and a compound carries its elements' errors in proportion.", "A label such as Nb1 counts that element's sites, in the structure's order.", "The formation energy is relative to fcc Ca, hcp Y (ferromagnetic in r²SCAN, unlike the real metal; the moments lower that metal by about 40 meV per Y atom), bcc Nb and O₂ molecules.", "Our list of phases has no other structure of this formula, so none was compared.", "The relaxed crystal is itself among the listed phases, one from the Materials Project.", "r²SCAN can choose the wrong magnetic order, or give one to a crystal that really has none."], "caution": "Some of these results are doubtful; see the notes after them.", "values": {"formation_energy_eV_per_atom": -3.237, "energy_above_hull_meV_per_atom": 70, "cohesive_energy_eV_per_atom": 6.78, "band_gap_eV": 0.09, "gap_is_direct": false, "least_direct_gap_eV": 0.24, "density_g_per_cm3": 5.1, "volume_Å3_per_atom": 12.64, "magnetic_order": "antiferromagnetic", "kind_of_order_is_decided_in_this_method": true, "net_moment_μB_per_formula_unit": 0.0, "dimensions_of_bonding": 3, "is_polar": false, "nearest_neighbours_Å": {"Nb–O": 1.98, "Y–O": 2.23, "Ca–O": 2.26}, "neighbours": {"Ca": "8 O (2 at 2.26, 4 at 2.57 and 2 at 2.63 Å, the nearest two 180° apart)", "Y": "8 O (2 at 2.23, 2 at 2.46 and 4 at 2.50 Å)", "Nb1": "6 O at 1.98 Å [NbO₆ octahedron, angles 85 to 95°]", "Nb2": "6 O at 2.05 Å [NbO₆ octahedron, angles 80 to 100°]", "O1": "2 Y at 2.23 Å and 2 Ca at 2.26 Å", "O2": "2 Nb at 1.98 Å (140° apart) and 2 Ca at 2.63 Å", "O3": "2 Nb at 2.05 Å (122° apart) and 2 Y at 2.46 Å", "O4": "2 Nb at 1.98 and 2.05 Å (131° apart), 1 Y at 2.50 Å and 1 Ca at 2.57 Å"}, "shortest_distances_of_other_pairs_Å": {"Ca–Ca": 3.58, "Y–Nb": 3.58, "Nb–Nb": 3.58, "Ca–Y": 3.67, "Ca–Nb": 3.67, "Y–Y": 3.72}, "lowest_mixture_of_other_formulas": [{"formula": "YNbO4", "space_group": "C2/c", "share_of_atoms": 0.545, "formation_energy_eV_per_atom": -3.463, "structure_is_from": "the Materials Project"}, {"formula": "Ca4Nb2O9", "space_group": "P2_1/c", "share_of_atoms": 0.171, "formation_energy_eV_per_atom": -3.243, "structure_is_from": "the Materials Project"}, {"formula": "CaNb2O4", "space_group": "Pbcm", "share_of_atoms": 0.159, "formation_energy_eV_per_atom": -2.928, "structure_is_from": "the Materials Project"}, {"formula": "Ca2Nb2O7", "space_group": "P2_1", "share_of_atoms": 0.125, "formation_energy_eV_per_atom": -3.2, "structure_is_from": "the Materials Project"}], "energy_above_that_mixture_meV_per_atom": 70}, "structure": {"cell": {"a": 7.167, "b": 7.434, "c": 10.439}, "sites": [["Ca", "4c", 0.25, 0.25, 0.25], ["Y", "4a", 0, 0, 0], ["Nb", "4b", 0, 0, 0.5], ["Nb", "4d", 0.25, 0.25, 0.75], ["O", "4e", 0, 0.25, 0.1183], ["O", "4e", 0, 0.25, 0.4348], ["O", "4e", 0, 0.25, 0.8451], ["O", "16j", 0.2045, 0.0434, 0.6237]], "relaxed_in": "r²SCAN", "before_relaxation": {"source": "a calculated one from the Materials Project", "space_group": "Imma", "cell": {"a": 7.315, "b": 7.49, "c": 10.539}, "sites": [["Ca", "4c", 0.25, 0.25, 0.25], ["Y", "4a", 0, 0, 0], ["Nb", "4b", 0, 0, 0.5], ["Nb", "4d", 0.25, 0.25, 0.75], ["O", "4e", 0, 0.25, 0.1172], ["O", "4e", 0, 0.25, 0.4307], ["O", "4e", 0, 0.25, 0.8388], ["O", "16j", 0.2068, 0.0467, 0.6233]]}}, "notes_on_the_results": {"notes": ["Through its 8 O, Ca shares edges with 2 Ca, 4 Y and 6 Nb. Through its 8 O, Y shares edges with 4 Ca, 2 Y and 6 Nb. Through its 6 O, Nb1 shares edges with 4 Ca and 2 Y, and corners with 6 Nb (Nb–O–Nb 131 to 140°). Through its 6 O, Nb2 shares edges with 2 Ca and 4 Y, and corners with 6 Nb (Nb–O–Nb 122 to 131°).", "The band gap is indirect, from a point near k = (0.65, 0, 0.19) to Γ. The least direct gap lies at the zone-boundary point k = (0.5, 0, 0.5). Here k is in the reciprocal axes of the conventional cell.", "Without a U, the gap in r²SCAN of a compound with moments on an open d shell can be several times too narrow."]}, "run_times": {"relaxation_and_ground_state": ["The learned potential PET-MAD, first guess at the structure, which DFT may not use (22 atoms): 21 s on 4 vCPUs (Intel Xeon).", "r²SCAN single point, 5 runs (22 atoms): from 11 s (72 k-points, light settings) to 23 s (4×4×4 k-mesh, spin-polarised, light settings) on 4 vCPUs (AMD EPYC), summing to 83 s.", "r²SCAN single point, 14 runs (spin-polarised): from 9 s (22 atoms, 72 k-points, light settings) to 77 s (44 atoms, 192 k-points) on 16 vCPUs (AMD EPYC), summing to 7.4 min.", "r²SCAN relaxation, 3 runs (spin-polarised): from 24 s (22 atoms, 5×5×5 k-mesh, 7 steps) to 74 s (44 atoms, 72 k-points, 6 steps) on 16 vCPUs (AMD EPYC), summing to 2.3 min.", "r²SCAN single point with band energies, 3 runs (22 atoms, 384 k-points, spin-polarised): from 37 s (bands at 30 k-points) to 83 s (bands at 239 k-points) on 16 vCPUs (AMD EPYC), summing to 2.9 min.", "Together these used 3.5 vCPU-hours."]}}